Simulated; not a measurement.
{"material": "amorphous Sc₀.₅Si₀.₅O₁.₅N₀.₁₇ on GaN", "family": "amorphous insulators on GaN and silicon carbide", "design": {"channel": "GaN", "host": "Sc", "guest": "Si", "share": 0.5, "nitrogen": 0.1}, "what": "one periodic stack of amorphous Sc₀.₅Si₀.₅O₁.₅N₀.₁₇ and GaN(0001), with two interfaces", "formula": "Ga120Sc22H18N128O74Si22", "method": "Quenched from the melt with the learned potential PET-MAD, and partly relaxed in r²SCAN with the channel's inner planes held. The barriers use this stack's line-up, HSE06 edges for the channel, and dielectric-dependent PBE0 edges for the vibrating glass. The channel is two mirrored halves, whose backs are capped with hydrogen and face each other across a gap.", "check_against_measurements": {"summary": "Barriers for holes were compared with 18 photoemission values from three groups, mostly of simple oxides on GaN. A change of insulator within one group's values was 0.63 eV off, against 1.03 eV for predicting no change, but among the metal oxides alone it was hardly better than predicting no change. Barriers for electrons failed the same check (1.6 eV off, no better than no change), and oxynitrides, the interface's own dipole and the other properties are unchecked.", "properties": {"barrier for holes": {"bar": "missed, with an error in a change of 0.63 eV, where 0.5 was allowed and predicting no change gives 1.03", "least_change_taken_as_resolved": "0.65 eV"}}, "failed": {"barrier for electrons": "an error in a change of 1.63 eV, against a bar of 0.50 and 1.60 for predicting no change"}}, "known_limit": "Against 12 measured cases on GaN and SiC, ten of this method's conduction edges were within about 0.8 eV, as often high as low. MgO's was about 3 eV too low, and that of an oxide of Al and Ti 1.5 eV too high. So a change in the barrier for electrons between insulators was no better than predicting none.", "caveats": ["By our own rule, a cell is partly crystallised if its cations' strongest Bragg peak is over half a perfect crystal's. Glassy ones have 0.15 to 0.4 of it, and some lie between.", "The hybrid's gaps of these glasses can miss those of real films by about 2 eV either way. Silica's is 9.9 eV against a measured 8.9 (Afanas'ev and Stesmans, 2000), and MgO's barriers on GaN are 2.3 eV for holes and 0.1 for electrons, against a measured 1.2 and 2.8 (Supardan and colleagues, 2019)."], "against_photoemission": "This very pair wasn't compared. In the check's SiO₂ on GaN, the barrier for holes is within 0.1 eV of the median of 2 series of measurements (whose values span 1.2 eV). Nitrogen moves the valence edge, and this design may miss by another amount.", "quench_ps": 13.8, "partly_crystallised": false, "strongest_bragg_peak_of_the_cations": 0.213, "barriers_ev": {"electrons": 2.849, "holes": 0.588}, "r2scan_gap_at_one_k_point_ev": 1.863, "largest_force_left_ev_angstrom": 0.073, "structure_from_learned_potential": {"lattice_angstrom": [[9.567, 5.524, 0.0], [-9.567, 5.524, 0.0], [0.0, 0.0, 46.526]], "sites_fractional": [["Ga", 0.007, 0.4967, 0.6068], ["Ga", 0.1627, 0.8242, 0.6047], ["Ga", 0.9991, 0.0004, 0.6026], ["Ga", 0.1663, 0.329, 0.6022], ["Ga", 0.3353, 0.6687, 0.6004], ["Ga", 0.3299, 0.1607, 0.6025], ["Ga", 0.5075, 0.5032, 0.5974], ["Ga", 0.6635, 0.8342, 0.6012], ["Ga", 0.4971, 0.9978, 0.6022], ["Ga", 0.6765, 0.3383, 0.6062], ["Ga", 0.8304, 0.6641, 0.6019], ["Ga", 0.8345, 0.1641, 0.6036], ["N", 0.1658, 0.6603, 0.5889], ["N", 0.3278, 0.9939, 0.5895], ["N", 0.1664, 0.1647, 0.588], ["N", 0.3356, 0.498, 0.5897], ["N", 0.4996, 0.8337, 0.5871], ["N", 0.5047, 0.3321, 0.5918], ["N", 0.6667, 0.6715, 0.5868], ["N", 0.8323, 0.9977, 0.589], ["N", 0.6663, 0.1687, 0.5908], ["N", 0.8412, 0.4996, 0.5906], ["N", 0.9983, 0.8324, 0.5904], ["N", 0.0013, 0.33, 0.5893], ["Ga", 0.1652, 0.6653, 0.5473], ["Ga", 0.332, 0.998, 0.5475], ["Ga", 0.1662, 0.1664, 0.5467], ["Ga", 0.3323, 0.4996, 0.5465], ["Ga", 0.5002, 0.8337, 0.5461], ["Ga", 0.5011, 0.3316, 0.5473], ["Ga", 0.6678, 0.6687, 0.5455], ["Ga", 0.8336, 0.0003, 0.5471], ["Ga", 0.6669, 0.1672, 0.548], ["Ga", 0.8352, 0.4993, 0.5481], ["Ga", 0.0004, 0.8337, 0.5477], ["Ga", 0.9998, 0.3334, 0.5476], ["N", 0.0, 0.5, 0.5335], ["N", 0.1667, 0.8333, 0.5335], ["N", 0.0, 0.0, 0.5335], ["N", 0.1667, 0.3333, 0.5335], ["N", 0.3333, 0.6667, 0.5335], ["N", 0.3333, 0.1667, 0.5335], ["N", 0.5, 0.5, 0.5335], ["N", 0.6667, 0.8333, 0.5335], ["N", 0.5, 0.0, 0.5335], ["N", 0.6667, 0.3333, 0.5335], ["N", 0.8333, 0.6667, 0.5335], ["N", 0.8333, 0.1667, 0.5335], ["Ga", 0.0, 0.5, 0.4914], ["Ga", 0.1667, 0.8333, 0.4914], ["Ga", 0.0, 0.0, 0.4914], ["Ga", 0.1667, 0.3333, 0.4914], ["Ga", 0.3333, 0.6667, 0.4914], ["Ga", 0.3333, 0.1667, 0.4914], ["Ga", 0.5, 0.5, 0.4914], ["Ga", 0.6667, 0.8333, 0.4914], ["Ga", 0.5, 0.0, 0.4914], ["Ga", 0.6667, 0.3333, 0.4914], ["Ga", 0.8333, 0.6667, 0.4914], ["Ga", 0.8333, 0.1667, 0.4914], ["N", 0.1667, 0.6667, 0.4777], ["N", 0.3333, 1.0, 0.4777], ["N", 0.1667, 0.1667, 0.4777], ["N", 0.3333, 0.5, 0.4777], ["N", 0.5, 0.8333, 0.4777], ["N", 0.5, 0.3333, 0.4777], ["N", 0.6667, 0.6667, 0.4777], ["N", 0.8333, 1.0, 0.4777], ["N", 0.6667, 0.1667, 0.4777], ["N", 0.8333, 0.5, 0.4777], ["N", 0.0, 0.8333, 0.4777], ["N", 1.0, 0.3333, 0.4777], ["Ga", 0.1667, 0.6667, 0.4356], ["Ga", 0.3333, 1.0, 0.4356], ["Ga", 0.1667, 0.1667, 0.4356], ["Ga", 0.3333, 0.5, 0.4356], ["Ga", 0.5, 0.8333, 0.4356], ["Ga", 0.5, 0.3333, 0.4356], ["Ga", 0.6667, 0.6667, 0.4356], ["Ga", 0.8333, 1.0, 0.4356], ["Ga", 0.6667, 0.1667, 0.4356], ["Ga", 0.8333, 0.5, 0.4356], ["Ga", 0.0, 0.8333, 0.4356], ["Ga", 1.0, 0.3333, 0.4356], ["N", 0.0, 0.5, 0.4218], ["N", 0.1667, 0.8333, 0.4218], ["N", 0.0, 0.0, 0.4218], ["N", 0.1667, 0.3333, 0.4218], ["N", 0.3333, 0.6667, 0.4218], ["N", 0.3333, 0.1667, 0.4218], ["N", 0.5, 0.5, 0.4218], ["N", 0.6667, 0.8333, 0.4218], ["N", 0.5, 0.0, 0.4218], ["N", 0.6667, 0.3333, 0.4218], ["N", 0.8333, 0.6667, 0.4218], ["N", 0.8333, 0.1667, 0.4218], ["Ga", 0.0, 0.5, 0.3798], ["Ga", 0.1667, 0.8333, 0.3798], ["Ga", 0.0, 0.0, 0.3798], ["Ga", 0.1667, 0.3333, 0.3798], ["Ga", 0.3333, 0.6667, 0.3798], ["Ga", 0.3333, 0.1667, 0.3798], ["Ga", 0.5, 0.5, 0.3798], ["Ga", 0.6667, 0.8333, 0.3798], ["Ga", 0.5, 0.0, 0.3798], ["Ga", 0.6667, 0.3333, 0.3798], ["Ga", 0.8333, 0.6667, 0.3798], ["Ga", 0.8333, 0.1667, 0.3798], ["N", 0.1667, 0.6667, 0.366], ["N", 0.3333, 1.0, 0.366], ["N", 0.1667, 0.1667, 0.366], ["N", 0.3333, 0.5, 0.366], ["N", 0.5, 0.8333, 0.366], ["N", 0.5, 0.3333, 0.366], ["N", 0.6667, 0.6667, 0.366], ["N", 0.8333, 1.0, 0.366], ["N", 0.6667, 0.1667, 0.366], ["N", 0.8333, 0.5, 0.366], ["N", 0.0, 0.8333, 0.366], ["N", 1.0, 0.3333, 0.366], ["H", 0.3333, 1.0, 0.3441], ["H", 0.1667, 0.1667, 0.3441], ["H", 0.3333, 0.5, 0.3441], ["H", 0.5, 0.8333, 0.3441], ["H", 0.6667, 0.6667, 0.3441], ["H", 0.6667, 0.1667, 0.3441], ["H", 0.8333, 0.5, 0.3441], ["H", 0.0, 0.8333, 0.3441], ["H", 1.0, 0.3333, 0.3441], ["Ga", 0.0072, 0.5079, 0.9991], ["Ga", 0.1726, 0.835, 0.0], ["Ga", 0.0062, 0.0008, 0.0007], ["Ga", 0.1662, 0.337, 0.0004], ["Ga", 0.3353, 0.6672, 0.0025], ["Ga", 0.3364, 0.1752, 0.9987], ["Ga", 0.5018, 0.507, 0.0032], ["Ga", 0.6637, 0.843, 0.9986], ["Ga", 0.4991, 0.0036, 0.0019], ["Ga", 0.6658, 0.3372, 0.0003], ["Ga", 0.8396, 0.6748, 0.9997], ["Ga", 0.836, 0.1746, 0.0006], ["N", 0.1694, 0.6708, 0.0148], ["N", 0.332, 0.0072, 0.0132], ["N", 0.169, 0.171, 0.0132], ["N", 0.3322, 0.4978, 0.0155], ["N", 0.5, 0.8371, 0.0154], ["N", 0.5015, 0.3373, 0.0146], ["N", 0.673, 0.678, 0.0125], ["N", 0.8372, 0.0042, 0.0119], ["N", 0.6679, 0.1725, 0.014], ["N", 0.8352, 0.5047, 0.0124], ["N", 0.0042, 0.8346, 0.0145], ["N", 0.0029, 0.34, 0.0148], ["Ga", 0.1666, 0.667, 0.0562], ["Ga", 0.3326, 0.0009, 0.0556], ["Ga", 0.1676, 0.1677, 0.0556], ["Ga", 0.3324, 0.499, 0.0568], ["Ga", 0.5003, 0.8337, 0.0565], ["Ga", 0.4999, 0.3329, 0.0562], ["Ga", 0.6685, 0.6692, 0.0555], ["Ga", 0.8337, 0.0004, 0.0552], ["Ga", 0.6671, 0.1677, 0.056], ["Ga", 0.8341, 0.5006, 0.0553], ["Ga", 0.0008, 0.8332, 0.0561], ["Ga", 0.0008, 0.3346, 0.0561], ["N", 0.0, 0.5, 0.0696], ["N", 0.1667, 0.8333, 0.0696], ["N", 0.0, 0.0, 0.0696], ["N", 0.1667, 0.3333, 0.0696], ["N", 0.3333, 0.6667, 0.0696], ["N", 0.3333, 0.1667, 0.0696], ["N", 0.5, 0.5, 0.0696], ["N", 0.6667, 0.8333, 0.0696], ["N", 0.5, 0.0, 0.0696], ["N", 0.6667, 0.3333, 0.0696], ["N", 0.8333, 0.6667, 0.0696], ["N", 0.8333, 0.1667, 0.0696], ["Ga", 0.0, 0.5, 0.1116], ["Ga", 0.1667, 0.8333, 0.1116], ["Ga", 0.0, 0.0, 0.1116], ["Ga", 0.1667, 0.3333, 0.1116], ["Ga", 0.3333, 0.6667, 0.1116], ["Ga", 0.3333, 0.1667, 0.1116], ["Ga", 0.5, 0.5, 0.1116], ["Ga", 0.6667, 0.8333, 0.1116], ["Ga", 0.5, 0.0, 0.1116], ["Ga", 0.6667, 0.3333, 0.1116], ["Ga", 0.8333, 0.6667, 0.1116], ["Ga", 0.8333, 0.1667, 0.1116], ["N", 0.1667, 0.6667, 0.1254], ["N", 0.3333, 1.0, 0.1254], ["N", 0.1667, 0.1667, 0.1254], ["N", 0.3333, 0.5, 0.1254], ["N", 0.5, 0.8333, 0.1254], ["N", 0.5, 0.3333, 0.1254], ["N", 0.6667, 0.6667, 0.1254], ["N", 0.8333, 1.0, 0.1254], ["N", 0.6667, 0.1667, 0.1254], ["N", 0.8333, 0.5, 0.1254], ["N", 0.0, 0.8333, 0.1254], ["N", 1.0, 0.3333, 0.1254], ["Ga", 0.1667, 0.6667, 0.1675], ["Ga", 0.3333, 1.0, 0.1675], ["Ga", 0.1667, 0.1667, 0.1675], ["Ga", 0.3333, 0.5, 0.1675], ["Ga", 0.5, 0.8333, 0.1675], ["Ga", 0.5, 0.3333, 0.1675], ["Ga", 0.6667, 0.6667, 0.1675], ["Ga", 0.8333, 1.0, 0.1675], ["Ga", 0.6667, 0.1667, 0.1675], ["Ga", 0.8333, 0.5, 0.1675], ["Ga", 0.0, 0.8333, 0.1675], ["Ga", 1.0, 0.3333, 0.1675], ["N", 0.0, 0.5, 0.1812], ["N", 0.1667, 0.8333, 0.1812], ["N", 0.0, 0.0, 0.1812], ["N", 0.1667, 0.3333, 0.1812], ["N", 0.3333, 0.6667, 0.1812], ["N", 0.3333, 0.1667, 0.1812], ["N", 0.5, 0.5, 0.1812], ["N", 0.6667, 0.8333, 0.1812], ["N", 0.5, 0.0, 0.1812], ["N", 0.6667, 0.3333, 0.1812], ["N", 0.8333, 0.6667, 0.1812], ["N", 0.8333, 0.1667, 0.1812], ["Ga", 0.0, 0.5, 0.2233], ["Ga", 0.1667, 0.8333, 0.2233], ["Ga", 0.0, 0.0, 0.2233], ["Ga", 0.1667, 0.3333, 0.2233], ["Ga", 0.3333, 0.6667, 0.2233], ["Ga", 0.3333, 0.1667, 0.2233], ["Ga", 0.5, 0.5, 0.2233], ["Ga", 0.6667, 0.8333, 0.2233], ["Ga", 0.5, 0.0, 0.2233], ["Ga", 0.6667, 0.3333, 0.2233], ["Ga", 0.8333, 0.6667, 0.2233], ["Ga", 0.8333, 0.1667, 0.2233], ["N", 0.1667, 0.6667, 0.237], ["N", 0.3333, 1.0, 0.237], ["N", 0.1667, 0.1667, 0.237], ["N", 0.3333, 0.5, 0.237], ["N", 0.5, 0.8333, 0.237], ["N", 0.5, 0.3333, 0.237], ["N", 0.6667, 0.6667, 0.237], ["N", 0.8333, 1.0, 0.237], ["N", 0.6667, 0.1667, 0.237], ["N", 0.8333, 0.5, 0.237], ["N", 0.0, 0.8333, 0.237], ["N", 1.0, 0.3333, 0.237], ["H", 0.3333, 1.0, 0.259], ["H", 0.1667, 0.1667, 0.259], ["H", 0.3333, 0.5, 0.259], ["H", 0.5, 0.8333, 0.259], ["H", 0.6667, 0.6667, 0.259], ["H", 0.6667, 0.1667, 0.259], ["H", 0.8333, 0.5, 0.259], ["H", 0.0, 0.8333, 0.259], ["H", 1.0, 0.3333, 0.259], ["N", 0.0811, 0.2237, 0.7995], ["Si", 0.5532, 0.9395, 0.9415], ["Si", 0.4845, 0.8283, 0.6531], ["O", 0.5535, 0.89, 0.7458], ["Sc", 0.1085, 0.5811, 0.8464], ["O", 0.3742, 0.0725, 0.8422], ["O", 0.867, 0.3422, 0.7145], ["O", 0.308, 0.5432, 0.9126], ["O", 0.1646, 0.1735, 0.7394], ["O", 0.9012, 0.6054, 0.6764], ["O", 0.1664, 0.1752, 0.8479], ["O", 0.5483, 0.9819, 0.862], ["O", 0.9819, 0.3381, 0.9149], ["Sc", 0.224, 0.6619, 0.9333], ["Sc", 0.6217, 0.8804, 0.7882], ["Si", 0.4869, 0.9985, 0.7507], ["Sc", 0.201, 0.006, 0.718], ["O", 0.974, 0.6353, 0.7325], ["Si", 0.9945, 0.342, 0.9492], ["Si", 0.4992, 0.5119, 0.7022], ["N", 0.1007, 0.8085, 0.8516], ["Si", 0.0402, 0.8406, 0.9461], ["O", 0.2404, 0.2803, 0.8991], ["O", 0.5084, 0.5117, 0.9635], ["O", 0.1891, 0.3175, 0.6427], ["O", 0.008, 0.0376, 0.6425], ["O", 0.6556, 0.0516, 0.9191], ["Sc", 0.4932, 0.6614, 0.9354], ["O", 0.0332, 0.9, 0.7445], ["O", 0.8198, 0.8545, 0.6961], ["Sc", 0.3982, 0.2701, 0.8603], ["Sc", 0.0106, 0.2317, 0.8444], ["Sc", 0.4449, 0.723, 0.7212], ["O", 0.4697, 0.9555, 0.6402], ["O", 0.1035, 0.7398, 0.6397], ["O", 0.8491, 0.2147, 0.9623], ["O", 0.0613, 0.9833, 0.9629], ["O", 0.8215, 0.9053, 0.7814], ["O", 0.7566, 0.1085, 0.6948], ["Sc", 0.1381, 0.1596, 0.9325], ["Si", 0.2719, 0.4327, 0.8868], ["Sc", 0.789, 0.9739, 0.6712], ["N", 0.4067, 0.921, 0.7836], ["O", 0.1611, 0.8096, 0.9594], ["O", 0.5975, 0.4285, 0.8507], ["Si", 0.7821, 0.1785, 0.7273], ["Si", 0.4483, 0.0452, 0.8703], ["Sc", 0.2396, 0.9231, 0.8157], ["O", 0.2723, 0.6752, 0.7497], ["O", 0.4315, 0.8076, 0.924], ["O", 0.492, 0.0072, 0.9635], ["O", 0.717, 0.3693, 0.648], ["O", 0.0168, 0.4426, 0.6447], ["N", 0.049, 0.8669, 0.9104], ["O", 0.3827, 0.3603, 0.715], ["O", 0.1471, 0.4225, 0.8664], ["Si", 0.9948, 0.7467, 0.7566], ["Si", 0.5018, 0.3738, 0.9479], ["O", 0.3309, 0.6336, 0.9649], ["O", 0.5105, 0.4153, 0.915], ["Sc", 0.0568, 0.5067, 0.729], ["O", 0.402, 0.5636, 0.6858], ["O", 0.0282, 0.4069, 0.8207], ["O", 0.8232, 0.6821, 0.7642], ["O", 0.7012, 0.0328, 0.8158], ["Si", 0.2021, 0.1855, 0.8133], ["O", 0.6252, 0.8557, 0.9598], ["Sc", 0.9929, 0.0719, 0.7648], ["Si", 0.1182, 0.3941, 0.7937], ["Si", 0.2681, 0.7533, 0.7793], ["Sc", 0.8382, 0.1457, 0.9035], ["O", 0.0605, 0.4209, 0.7645], ["O", 0.147, 0.6245, 0.6885], ["O", 0.6348, 0.8417, 0.641], ["N", 0.6078, 0.6874, 0.8012], ["O", 0.5034, 0.8413, 0.6869], ["O", 0.1465, 0.3787, 0.705], ["Si", 0.1644, 0.1612, 0.6526], ["Si", 0.7428, 0.522, 0.6624], ["O", 0.1249, 0.8571, 0.6901], ["Si", 0.9259, 0.7047, 0.845], ["O", 0.316, 0.9467, 0.891], ["O", 0.1201, 0.3065, 0.9601], ["O", 0.4112, 0.4847, 0.8654], ["O", 0.8211, 0.7176, 0.8676], ["Sc", 0.6339, 0.5605, 0.8855], ["N", 0.6414, 0.5156, 0.6892], ["O", 0.7751, 0.4853, 0.9003], ["O", 0.5335, 0.2056, 0.8814], ["O", 0.8872, 0.7004, 0.9582], ["O", 0.6471, 0.3749, 0.96], ["O", 0.1714, 0.1591, 0.6876], ["O", 0.7326, 0.6089, 0.6356], ["O", 0.6378, 0.1456, 0.7448], ["Sc", 0.731, 0.3693, 0.8648], ["O", 0.237, 0.7042, 0.8136], ["O", 0.3538, 0.6777, 0.6405], ["O", 0.8745, 0.132, 0.7458], ["O", 0.3698, 0.3024, 0.815], ["O", 0.5703, 0.6339, 0.7276], ["O", 0.8256, 0.1489, 0.6427], ["O", 0.358, 0.2324, 0.9589], ["Sc", 0.7814, 0.6892, 0.7157], ["O", 0.6615, 0.7279, 0.9084], ["Si", 0.1483, 0.8281, 0.8872], ["Sc", 0.8391, 0.5066, 0.939], ["Sc", 0.4471, 0.5131, 0.8186], ["Si", 0.7744, 0.7463, 0.7921], ["O", 0.9459, 0.0588, 0.9198], ["Sc", 0.8545, 0.8826, 0.8934], ["Si", 0.2131, 0.2811, 0.7132], ["O", 0.793, 0.2239, 0.8596], ["O", 0.2892, 0.1408, 0.6407], ["O", 0.1197, 0.7688, 0.7783], ["O", 0.8876, 0.7465, 0.8144], ["O", 0.9047, 0.5454, 0.8452], ["O", 0.2851, 0.4949, 0.7991], ["Sc", 0.8428, 0.2975, 0.6686], ["Sc", 0.2095, 0.5028, 0.667], ["N", 0.0143, 0.5014, 0.9581], ["Si", 0.7108, 0.0526, 0.8498], ["Si", 0.0751, 0.7123, 0.6738], ["O", 0.138, 0.6762, 0.8947], ["N", 0.8338, 0.0251, 0.8662], ["O", 0.1699, 0.0408, 0.7982], ["O", 0.3692, 0.0024, 0.7306]]}, "structure_after_r2scan": {"lattice_angstrom": [[9.567, 5.524, 0.0], [-9.567, 5.524, 0.0], [0.0, 0.0, 46.526]], "sites_fractional": [["Ga", 0.0022, 0.4935, 0.607], ["Ga", 0.1571, 0.8184, 0.6047], ["Ga", 0.9997, 0.9988, 0.6023], ["Ga", 0.1675, 0.3281, 0.602], ["Ga", 0.3324, 0.6633, 0.6001], ["Ga", 0.3308, 0.1613, 0.602], ["Ga", 0.5165, 0.5048, 0.6012], ["Ga", 0.6617, 0.8333, 0.6006], ["Ga", 0.493, 0.9939, 0.6024], ["Ga", 0.6714, 0.3327, 0.606], ["Ga", 0.8235, 0.6587, 0.602], ["Ga", 0.8336, 0.1606, 0.6053], ["N", 0.1632, 0.6568, 0.5888], ["N", 0.3239, 0.9907, 0.5898], ["N", 0.1668, 0.1641, 0.5875], ["N", 0.3401, 0.4964, 0.5903], ["N", 0.496, 0.8308, 0.5869], ["N", 0.5045, 0.3309, 0.5907], ["N", 0.6673, 0.6728, 0.5863], ["N", 0.832, 0.9971, 0.5892], ["N", 0.6649, 0.1643, 0.5913], ["N", 0.837, 0.4962, 0.5908], ["N", 0.994, 0.8274, 0.5904], ["N", 0.9996, 0.3271, 0.5898], ["Ga", 0.165, 0.6649, 0.5474], ["Ga", 0.3314, 0.9978, 0.5477], ["Ga", 0.1665, 0.1665, 0.5465], ["Ga", 0.3341, 0.4992, 0.5473], ["Ga", 0.4996, 0.8334, 0.5461], ["Ga", 0.5012, 0.3326, 0.5476], ["Ga", 0.6671, 0.6681, 0.5456], ["Ga", 0.8336, 0.0005, 0.5474], ["Ga", 0.667, 0.1668, 0.5484], ["Ga", 0.8347, 0.4989, 0.5482], ["Ga", 0.9994, 0.8328, 0.5478], ["Ga", 0.9994, 0.3327, 0.548], ["N", 0.0, 0.5, 0.5335], ["N", 0.1667, 0.8333, 0.5335], ["N", 0.0, 0.0, 0.5335], ["N", 0.1667, 0.3333, 0.5335], ["N", 0.3333, 0.6667, 0.5335], ["N", 0.3333, 0.1667, 0.5335], ["N", 0.5, 0.5, 0.5335], ["N", 0.6667, 0.8333, 0.5335], ["N", 0.5, 0.0, 0.5335], ["N", 0.6667, 0.3333, 0.5335], ["N", 0.8333, 0.6667, 0.5335], ["N", 0.8333, 0.1667, 0.5335], ["Ga", 0.0, 0.5, 0.4914], ["Ga", 0.1667, 0.8333, 0.4914], ["Ga", 0.0, 0.0, 0.4914], ["Ga", 0.1667, 0.3333, 0.4914], ["Ga", 0.3333, 0.6667, 0.4914], ["Ga", 0.3333, 0.1667, 0.4914], ["Ga", 0.5, 0.5, 0.4914], ["Ga", 0.6667, 0.8333, 0.4914], ["Ga", 0.5, 0.0, 0.4914], ["Ga", 0.6667, 0.3333, 0.4914], ["Ga", 0.8333, 0.6667, 0.4914], ["Ga", 0.8333, 0.1667, 0.4914], ["N", 0.1667, 0.6667, 0.4777], ["N", 0.3333, 1.0, 0.4777], ["N", 0.1667, 0.1667, 0.4777], ["N", 0.3333, 0.5, 0.4777], ["N", 0.5, 0.8333, 0.4777], ["N", 0.5, 0.3333, 0.4777], ["N", 0.6667, 0.6667, 0.4777], ["N", 0.8333, 1.0, 0.4777], ["N", 0.6667, 0.1667, 0.4777], ["N", 0.8333, 0.5, 0.4777], ["N", 0.0, 0.8333, 0.4777], ["N", 1.0, 0.3333, 0.4777], ["Ga", 0.1667, 0.6667, 0.4356], ["Ga", 0.3333, 1.0, 0.4356], ["Ga", 0.1667, 0.1667, 0.4356], ["Ga", 0.3333, 0.5, 0.4356], ["Ga", 0.5, 0.8333, 0.4356], ["Ga", 0.5, 0.3333, 0.4356], ["Ga", 0.6667, 0.6667, 0.4356], ["Ga", 0.8333, 1.0, 0.4356], ["Ga", 0.6667, 0.1667, 0.4356], ["Ga", 0.8333, 0.5, 0.4356], ["Ga", 0.0, 0.8333, 0.4356], ["Ga", 1.0, 0.3333, 0.4356], ["N", 0.0, 0.5, 0.4218], ["N", 0.1667, 0.8333, 0.4218], ["N", 0.0, 0.0, 0.4218], ["N", 0.1667, 0.3333, 0.4218], ["N", 0.3333, 0.6667, 0.4218], ["N", 0.3333, 0.1667, 0.4218], ["N", 0.5, 0.5, 0.4218], ["N", 0.6667, 0.8333, 0.4218], ["N", 0.5, 0.0, 0.4218], ["N", 0.6667, 0.3333, 0.4218], ["N", 0.8333, 0.6667, 0.4218], ["N", 0.8333, 0.1667, 0.4218], ["Ga", 0.0, 0.5, 0.3798], ["Ga", 0.1667, 0.8333, 0.3798], ["Ga", 0.0, 0.0, 0.3798], ["Ga", 0.1667, 0.3333, 0.3798], ["Ga", 0.3333, 0.6667, 0.3798], ["Ga", 0.3333, 0.1667, 0.3798], ["Ga", 0.5, 0.5, 0.3798], ["Ga", 0.6667, 0.8333, 0.3798], ["Ga", 0.5, 0.0, 0.3798], ["Ga", 0.6667, 0.3333, 0.3798], ["Ga", 0.8333, 0.6667, 0.3798], ["Ga", 0.8333, 0.1667, 0.3798], ["N", 0.1667, 0.6667, 0.366], ["N", 0.3333, 1.0, 0.366], ["N", 0.1667, 0.1667, 0.366], ["N", 0.3333, 0.5, 0.366], ["N", 0.5, 0.8333, 0.366], ["N", 0.5, 0.3333, 0.366], ["N", 0.6667, 0.6667, 0.366], ["N", 0.8333, 1.0, 0.366], ["N", 0.6667, 0.1667, 0.366], ["N", 0.8333, 0.5, 0.366], ["N", 0.0, 0.8333, 0.366], ["N", 1.0, 0.3333, 0.366], ["H", 0.3333, 1.0, 0.3441], ["H", 0.1667, 0.1667, 0.3441], ["H", 0.3333, 0.5, 0.3441], ["H", 0.5, 0.8333, 0.3441], ["H", 0.6667, 0.6667, 0.3441], ["H", 0.6667, 0.1667, 0.3441], ["H", 0.8333, 0.5, 0.3441], ["H", 0.0, 0.8333, 0.3441], ["H", 1.0, 0.3333, 0.3441], ["Ga", 0.0067, 0.508, 0.0], ["Ga", 0.172, 0.8367, 0.0001], ["Ga", 0.0036, 0.0002, 0.0013], ["Ga", 0.1642, 0.3356, 0.999], ["Ga", 0.3347, 0.6663, 0.0027], ["Ga", 0.3371, 0.1762, 0.9983], ["Ga", 0.5015, 0.5058, 0.0032], ["Ga", 0.6624, 0.8397, 0.9983], ["Ga", 0.4991, 0.0028, 0.0016], ["Ga", 0.6666, 0.3385, 0.998], ["Ga", 0.8392, 0.6711, 0.9978], ["Ga", 0.8343, 0.1735, 0.0011], ["N", 0.1706, 0.6732, 0.0149], ["N", 0.3325, 0.0079, 0.0131], ["N", 0.1685, 0.171, 0.0128], ["N", 0.3307, 0.496, 0.0152], ["N", 0.5003, 0.8362, 0.0153], ["N", 0.5025, 0.3372, 0.0143], ["N", 0.6738, 0.6766, 0.0122], ["N", 0.8348, 0.0028, 0.0122], ["N", 0.6664, 0.1728, 0.0137], ["N", 0.8342, 0.5037, 0.0124], ["N", 0.0023, 0.833, 0.0141], ["N", 0.0032, 0.3387, 0.0149], ["Ga", 0.1668, 0.6675, 0.0562], ["Ga", 0.3327, 0.0012, 0.0554], ["Ga", 0.1679, 0.1683, 0.0552], ["Ga", 0.3319, 0.4985, 0.0565], ["Ga", 0.5004, 0.8337, 0.0564], ["Ga", 0.5004, 0.3328, 0.0558], ["Ga", 0.6692, 0.6693, 0.0551], ["Ga", 0.8331, 0.0001, 0.0551], ["Ga", 0.6667, 0.1683, 0.0556], ["Ga", 0.8331, 0.5003, 0.0549], ["Ga", 0.0001, 0.8323, 0.0558], ["Ga", 0.0012, 0.3345, 0.056], ["N", 0.0, 0.5, 0.0696], ["N", 0.1667, 0.8333, 0.0696], ["N", 0.0, 0.0, 0.0696], ["N", 0.1667, 0.3333, 0.0696], ["N", 0.3333, 0.6667, 0.0696], ["N", 0.3333, 0.1667, 0.0696], ["N", 0.5, 0.5, 0.0696], ["N", 0.6667, 0.8333, 0.0696], ["N", 0.5, 0.0, 0.0696], ["N", 0.6667, 0.3333, 0.0696], ["N", 0.8333, 0.6667, 0.0696], ["N", 0.8333, 0.1667, 0.0696], ["Ga", 0.0, 0.5, 0.1116], ["Ga", 0.1667, 0.8333, 0.1116], ["Ga", 0.0, 0.0, 0.1116], ["Ga", 0.1667, 0.3333, 0.1116], ["Ga", 0.3333, 0.6667, 0.1116], ["Ga", 0.3333, 0.1667, 0.1116], ["Ga", 0.5, 0.5, 0.1116], ["Ga", 0.6667, 0.8333, 0.1116], ["Ga", 0.5, 0.0, 0.1116], ["Ga", 0.6667, 0.3333, 0.1116], ["Ga", 0.8333, 0.6667, 0.1116], ["Ga", 0.8333, 0.1667, 0.1116], ["N", 0.1667, 0.6667, 0.1254], ["N", 0.3333, 1.0, 0.1254], ["N", 0.1667, 0.1667, 0.1254], ["N", 0.3333, 0.5, 0.1254], ["N", 0.5, 0.8333, 0.1254], ["N", 0.5, 0.3333, 0.1254], ["N", 0.6667, 0.6667, 0.1254], ["N", 0.8333, 1.0, 0.1254], ["N", 0.6667, 0.1667, 0.1254], ["N", 0.8333, 0.5, 0.1254], ["N", 0.0, 0.8333, 0.1254], ["N", 1.0, 0.3333, 0.1254], ["Ga", 0.1667, 0.6667, 0.1675], ["Ga", 0.3333, 1.0, 0.1675], ["Ga", 0.1667, 0.1667, 0.1675], ["Ga", 0.3333, 0.5, 0.1675], ["Ga", 0.5, 0.8333, 0.1675], ["Ga", 0.5, 0.3333, 0.1675], ["Ga", 0.6667, 0.6667, 0.1675], ["Ga", 0.8333, 1.0, 0.1675], ["Ga", 0.6667, 0.1667, 0.1675], ["Ga", 0.8333, 0.5, 0.1675], ["Ga", 0.0, 0.8333, 0.1675], ["Ga", 1.0, 0.3333, 0.1675], ["N", 0.0, 0.5, 0.1812], ["N", 0.1667, 0.8333, 0.1812], ["N", 0.0, 0.0, 0.1812], ["N", 0.1667, 0.3333, 0.1812], ["N", 0.3333, 0.6667, 0.1812], ["N", 0.3333, 0.1667, 0.1812], ["N", 0.5, 0.5, 0.1812], ["N", 0.6667, 0.8333, 0.1812], ["N", 0.5, 0.0, 0.1812], ["N", 0.6667, 0.3333, 0.1812], ["N", 0.8333, 0.6667, 0.1812], ["N", 0.8333, 0.1667, 0.1812], ["Ga", 0.0, 0.5, 0.2233], ["Ga", 0.1667, 0.8333, 0.2233], ["Ga", 0.0, 0.0, 0.2233], ["Ga", 0.1667, 0.3333, 0.2233], ["Ga", 0.3333, 0.6667, 0.2233], ["Ga", 0.3333, 0.1667, 0.2233], ["Ga", 0.5, 0.5, 0.2233], ["Ga", 0.6667, 0.8333, 0.2233], ["Ga", 0.5, 0.0, 0.2233], ["Ga", 0.6667, 0.3333, 0.2233], ["Ga", 0.8333, 0.6667, 0.2233], ["Ga", 0.8333, 0.1667, 0.2233], ["N", 0.1667, 0.6667, 0.237], ["N", 0.3333, 1.0, 0.237], ["N", 0.1667, 0.1667, 0.237], ["N", 0.3333, 0.5, 0.237], ["N", 0.5, 0.8333, 0.237], ["N", 0.5, 0.3333, 0.237], ["N", 0.6667, 0.6667, 0.237], ["N", 0.8333, 1.0, 0.237], ["N", 0.6667, 0.1667, 0.237], ["N", 0.8333, 0.5, 0.237], ["N", 0.0, 0.8333, 0.237], ["N", 1.0, 0.3333, 0.237], ["H", 0.3333, 1.0, 0.259], ["H", 0.1667, 0.1667, 0.259], ["H", 0.3333, 0.5, 0.259], ["H", 0.5, 0.8333, 0.259], ["H", 0.6667, 0.6667, 0.259], ["H", 0.6667, 0.1667, 0.259], ["H", 0.8333, 0.5, 0.259], ["H", 0.0, 0.8333, 0.259], ["H", 1.0, 0.3333, 0.259], ["N", 0.0613, 0.2002, 0.7977], ["Si", 0.5506, 0.9277, 0.9415], ["Si", 0.4707, 0.8143, 0.6519], ["O", 0.5331, 0.8809, 0.7456], ["Sc", 0.0752, 0.5467, 0.8417], ["O", 0.3393, 0.047, 0.8441], ["O", 0.8455, 0.3334, 0.7156], ["O", 0.2828, 0.5355, 0.9112], ["O", 0.1355, 0.1537, 0.7377], ["O", 0.8731, 0.6033, 0.6741], ["O", 0.1359, 0.1496, 0.8471], ["O", 0.5243, 0.9684, 0.8622], ["O", 0.9408, 0.3523, 0.9167], ["Sc", 0.2244, 0.6712, 0.9356], ["Sc", 0.6008, 0.8641, 0.7886], ["Si", 0.4631, 0.986, 0.7514], ["Sc", 0.1789, 0.9922, 0.7175], ["O", 0.9472, 0.6213, 0.7308], ["Si", 0.9865, 0.3421, 0.9501], ["Si", 0.4776, 0.5028, 0.7035], ["N", 0.0805, 0.7789, 0.8537], ["Si", 0.0338, 0.8433, 0.9463], ["O", 0.2256, 0.2724, 0.8973], ["O", 0.5051, 0.5087, 0.9637], ["O", 0.1841, 0.3163, 0.6425], ["O", 0.023, 0.0353, 0.641], ["O", 0.6487, 0.0412, 0.9187], ["Sc", 0.4782, 0.6431, 0.9344], ["O", 0.0068, 0.8824, 0.7432], ["O", 0.7994, 0.8448, 0.6957], ["Sc", 0.366, 0.2537, 0.8616], ["Sc", 0.9848, 0.2056, 0.8426], ["Sc", 0.4293, 0.716, 0.7211], ["O", 0.4575, 0.9437, 0.6399], ["O", 0.0813, 0.7234, 0.6385], ["O", 0.8446, 0.2115, 0.963], ["O", 0.0452, 0.9819, 0.9629], ["O", 0.7996, 0.8888, 0.7816], ["O", 0.7245, 0.1019, 0.6964], ["Sc", 0.1241, 0.1445, 0.9307], ["Si", 0.2469, 0.423, 0.8857], ["Sc", 0.7392, 0.9535, 0.6749], ["N", 0.3811, 0.9036, 0.7835], ["O", 0.1616, 0.8205, 0.9593], ["O", 0.5659, 0.4149, 0.8503], ["Si", 0.7558, 0.1708, 0.729], ["Si", 0.4194, 0.0243, 0.8716], ["Sc", 0.2167, 0.8998, 0.8167], ["O", 0.252, 0.663, 0.748], ["O", 0.4286, 0.7981, 0.9234], ["O", 0.486, 0.9924, 0.9633], ["O", 0.7006, 0.3545, 0.6483], ["O", 0.9975, 0.4289, 0.6447], ["N", 0.0451, 0.8893, 0.911], ["O", 0.3603, 0.3588, 0.7187], ["O", 0.1109, 0.3998, 0.8667], ["Si", 0.9699, 0.7305, 0.7558], ["Si", 0.5022, 0.3722, 0.9478], ["O", 0.3289, 0.6314, 0.965], ["O", 0.4947, 0.4169, 0.9152], ["Sc", 0.0378, 0.4963, 0.7286], ["O", 0.3797, 0.5549, 0.6872], ["O", 0.0, 0.3784, 0.8175], ["O", 0.8016, 0.6658, 0.7648], ["O", 0.6756, 0.017, 0.8159], ["Si", 0.1786, 0.1602, 0.8128], ["O", 0.6226, 0.845, 0.9592], ["Sc", 0.9652, 0.0533, 0.7634], ["Si", 0.1006, 0.3704, 0.7919], ["Si", 0.2439, 0.7378, 0.7779], ["Sc", 0.8251, 0.1519, 0.9022], ["O", 0.0505, 0.4028, 0.7623], ["O", 0.1181, 0.6097, 0.6877], ["O", 0.6188, 0.8248, 0.6396], ["N", 0.5887, 0.673, 0.802], ["O", 0.508, 0.8355, 0.6854], ["O", 0.1192, 0.3589, 0.703], ["Si", 0.171, 0.1635, 0.6519], ["Si", 0.7122, 0.5022, 0.6619], ["O", 0.103, 0.8458, 0.6887], ["Si", 0.9065, 0.6869, 0.8455], ["O", 0.2923, 0.9106, 0.892], ["O", 0.1119, 0.3015, 0.958], ["O", 0.3806, 0.4731, 0.8635], ["O", 0.8119, 0.7108, 0.8689], ["Sc", 0.6211, 0.5527, 0.8854], ["N", 0.6144, 0.5002, 0.689], ["O", 0.7495, 0.468, 0.8974], ["O", 0.4991, 0.1864, 0.8822], ["O", 0.8889, 0.6961, 0.9566], ["O", 0.6459, 0.3729, 0.9586], ["O", 0.1751, 0.1578, 0.6868], ["O", 0.6868, 0.5699, 0.6326], ["O", 0.6117, 0.137, 0.7466], ["Sc", 0.6972, 0.3501, 0.8631], ["O", 0.2083, 0.6803, 0.8116], ["O", 0.3364, 0.6662, 0.6406], ["O", 0.8447, 0.1175, 0.7465], ["O", 0.3445, 0.278, 0.8157], ["O", 0.5562, 0.6302, 0.7274], ["O", 0.8113, 0.1321, 0.6444], ["O", 0.3568, 0.2298, 0.9586], ["Sc", 0.7659, 0.6791, 0.7145], ["O", 0.6469, 0.722, 0.9073], ["Si", 0.1197, 0.8155, 0.8896], ["Sc", 0.8855, 0.5176, 0.9286], ["Sc", 0.4294, 0.491, 0.8189], ["Si", 0.7552, 0.731, 0.7929], ["O", 0.9355, 0.0695, 0.9177], ["Sc", 0.8371, 0.8808, 0.8936], ["Si", 0.1929, 0.2695, 0.713], ["O", 0.7659, 0.2104, 0.8592], ["O", 0.3072, 0.1612, 0.6406], ["O", 0.0952, 0.7494, 0.7766], ["O", 0.8716, 0.7355, 0.8152], ["O", 0.8762, 0.5243, 0.8433], ["O", 0.2641, 0.4725, 0.7997], ["Sc", 0.8254, 0.2837, 0.6696], ["Sc", 0.1882, 0.4895, 0.667], ["N", 0.0239, 0.5047, 0.9602], ["Si", 0.686, 0.0393, 0.85], ["Si", 0.0498, 0.6999, 0.6728], ["O", 0.0712, 0.6624, 0.9063], ["N", 0.8139, 0.0166, 0.8654], ["O", 0.1488, 0.0156, 0.7983], ["O", 0.3463, 0.9863, 0.7303]]}, "definitions": "The barrier for holes is the channel's valence edge less the insulator's, and that for electrons is the insulator's conduction edge less the channel's. By our own rule, the glass's valence edge passes over one filled level for every 20 anions, which in oxides usually puts it 0.2 to 0.7 eV under the highest, and with nitrogen can put it further. Its conduction edge passes over up to as many empty levels that are spread over fewer than ten atoms.", "run_times": ["r²SCAN and HSE06 on the channel's crystal (4 atoms): 11 s on 16 vCPUs (Intel Xeon).", "melt, quench and vibrations of the glass with PET-MAD, 6 runs (112 atoms): 2,454 to 2,756 s each on 4 vCPUs (AMD EPYC).", "r²SCAN relaxation of the glass in the DFT code, 6 runs (112 atoms): 258 to 457 s each on 16 vCPUs (Intel Xeon).", "levels of the glass in the DFT code, once with HSE06 and twice with dielectric-dependent PBE0, 6 runs (112 atoms): 338 to 766 s each on 16 vCPUs (Intel Xeon).", "melt and quench of the insulator on the channel with PET-MAD, 10 runs (294 atoms): 1,019 to 3,264 s each on 16 vCPUs (AMD EPYC, Intel Xeon).", "r²SCAN relaxation of the stack in the DFT code, 10 runs (384 atoms): 346 to 936 s each on 16 vCPUs (Intel Xeon)."]}